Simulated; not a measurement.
{"formula": "Sr3In2Si4", "space_group": "C2/m", "property": "band gap", "method": {"name": "HSE06, without phonons or spin–orbit coupling, but for the values that name the coupling", "program": "dft", "known_error": "In our tests HSE06 closed several narrow gaps, of up to 0.3 eV, and an optical one of 0.75 eV. A zero can also be false where the real crystal has a lower symmetry."}, "notes": ["The change that spin–orbit coupling makes to the gap is from HSE06 made self-consistent with it."], "structure": {"cell": {"a": 12.82, "b": 4.234, "c": 9.133, "beta": 110.84}, "sites": [["Sr", "2a", 0, 0, 0], ["Sr", "4i", 0.3966, 0, 0.3142], ["In", "4i", 0.3007, 0, 0.6657], ["Si", "4i", 0.0988, 0, 0.3932], ["Si", "4i", 0.2838, 0, 0.9574]], "relaxed_in": "r²SCAN", "starting_structure": "a guess, made by putting other elements into a known structure and scaling its cell"}, "values": {"band_gap_eV": 0.0, "band_gap_with_spin_orbit_eV": 0.0}, "ground_state": {"method": "r²SCAN", "program": "dft", "energy_above_hull_meV_per_atom": 110, "band_gap_eV": 0.0, "magnetic_order": "none"}, "notes_on_the_results": {"notes": ["The valence and conduction bands overlap, by at least 0.34 eV.", "With the coupling, the valence and conduction bands overlap, by at least 0.33 eV."]}, "run_times": {"this_property": ["HSE06 single point with band energies (9 atoms, 81 k-points, bands at 13 k-points): 18 s on 16 vCPUs (AMD EPYC).", "r²SCAN+SOC single point with band energies (9 atoms, 120 k-points, with a search for the band edges over many further k-points): 28 s on 16 vCPUs (AMD EPYC).", "HSE06+SOC single point with band energies (9 atoms, 81 k-points, bands at 2 k-points): 2.6 min on 16 vCPUs (AMD EPYC).", "Together these used 53 vCPU-minutes."]}}